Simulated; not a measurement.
{"formula": "Ru2GaAl", "space_group": "P4/mmm", "property": "electric field gradients and quadrupole couplings", "method": {"name": "r²SCAN", "program": "dft", "known_error": "In our tests on 74 crystals, 83 quadrupole couplings of various elements lay typically 10% from the measured ones, and within 25% four times in five, though small ones can be far off."}, "notes": ["The gradients are for atoms at rest. Vzz is the tensor's principal value of largest size. A coupling is the size of eQVzz/h, for the isotope's tabulated quadrupole moment Q (Stone, IAEA, INDC(NDS)-0833, 2021)."], "caution": "Some of these results are doubtful; see the notes after them.", "values": {"sites": {"Ru": {"Vzz_1e21_V_per_m2": -0.09, "asymmetry": 0.0, "isotope": "101Ru", "quadrupole_coupling_size_MHz": 0.996, "highest_NQR_line_MHz": 0.299}, "Ga": {"Vzz_1e21_V_per_m2": -0.45, "asymmetry": 0.0, "isotope": "69Ga", "quadrupole_coupling_size_MHz": 1.85, "highest_NQR_line_MHz": 0.924}, "Al": {"Vzz_1e21_V_per_m2": 0.19, "asymmetry": 0.0, "Vzz_axis": "along c", "isotope": "27Al", "quadrupole_coupling_size_MHz": 0.691, "highest_NQR_line_MHz": 0.207}}}, "structure": {"cell": {"a": 2.992, "c": 5.974}, "sites": [["Ru", "2g", 0, 0, 0.2493], ["Ga", "1c", 0.5, 0.5, 0], ["Al", "1d", 0.5, 0.5, 0.5]], "relaxed_in": "r²SCAN", "starting_structure": "a calculated one from the Alexandria database"}, "ground_state": {"method": "r²SCAN", "program": "dft", "energy_above_hull_meV_per_atom": 1, "magnetic_order": "none"}, "notes_on_the_results": {"notes": ["By Löwdin's projections, Al's p orbital along the axis of Vzz holds 0.70 electrons, and the two across it 0.71 each on average. These counts move charge from anions to cations, so they compare only between sites with like neighbours, and to about 0.03 electron. In our tests an imbalance of under 0.2 electron followed the gradient poorly.", "At Ru and Ga, a coarser mesh of k-points may change the gradient by up to a quarter, or by 0.04 × 10²¹ V/m² where it is small."]}, "run_times": {"this_property": ["r²SCAN single point with electric field gradients (4 atoms, 18,772 k-points): 24 s on 16 vCPUs (Intel Xeon).", "r²SCAN single point with electric field gradients (4 atoms, 7,200 k-points): 11 s on 4 vCPUs (AMD EPYC).", "r²SCAN single point (4 atoms, 3,872 k-points): 22 s on 4 vCPUs (Intel Xeon).", "Together these used 8.6 vCPU-minutes."]}}